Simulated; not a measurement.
{"formula": "K4Ge(P2S6)2", "space_group": "C2/c", "property": "relaxed structure and ground state", "method": {"name": "vdW-DF-cx", "program": "VASP 6.6.1", "in_general": "The crystal is relaxed with density functional theory in VASP, a plane-wave PAW code, using vdW-DF-cx, a nonlocal van der Waals functional, with spin. DFT starts from a learned potential's guess (PET-MAD or PET-OMat) where that lies near the starting structure, and from the starting structure too where the guess goes far. A few collinear magnetic orders are tried wherever a moment survives, and the relaxation keeps the starting symmetry unless such an order lowers it. All this is at 0 K, for perfectly ordered crystals, without zero-point energy, spin–orbit coupling or a Hubbard U. VASP gives the energies, forces and stresses, and our own optimiser moves the atoms and the cell, with the stress corrected for the finite cutoff."}, "structure": {"cell": {"a": 11.943, "b": 7.77, "c": 23.247, "beta": 99.65}, "sites": [["K", "8f", 0.0948, 0.0871, 0.1854], ["K", "8f", 0.1858, 0.4768, 0.5453], ["Ge", "4e", 0, 0.541, 0.25], ["P", "8f", 0.0953, 0.2856, 0.8745], ["P", "8f", 0.1497, 0.4356, 0.3838], ["S", "8f", 0.0409, 0.2978, 0.4205], ["S", "8f", 0.0705, 0.3254, 0.6785], ["S", "8f", 0.0781, 0.2071, 0.9532], ["S", "8f", 0.1457, 0.3731, 0.2917], ["S", "8f", 0.1903, 0.149, 0.8276], ["S", "8f", 0.1883, 0.069, 0.5781]], "relaxed_in": "vdW-DF-cx", "starting_structure": "a measured one from the Crystallography Open Database", "before_relaxation": {"space_group": "C2/c", "cell": {"a": 12.169, "b": 7.838, "c": 23.185, "beta": 100.19}, "sites": [["K", "8f", 0.0974, 0.0821, 0.1841], ["K", "8f", 0.1862, 0.4786, 0.5458], ["Ge", "4e", 0, 0.5367, 0.25], ["P", "8f", 0.0955, 0.2906, 0.874], ["P", "8f", 0.1473, 0.4357, 0.3834], ["S", "8f", 0.0406, 0.3019, 0.4192], ["S", "8f", 0.0655, 0.3275, 0.6797], ["S", "8f", 0.0764, 0.2097, 0.9511], ["S", "8f", 0.1413, 0.3722, 0.2922], ["S", "8f", 0.1899, 0.159, 0.8285], ["S", "8f", 0.1951, 0.0711, 0.5783]]}}, "values": {"volume_Å3_per_atom": 25.32, "density_g_per_cm3": 2.3, "formation_energy_eV_per_atom": -0.7, "band_gap_eV": 1.98, "least_direct_gap_eV": 2.02, "magnetic_order": "none"}, "measured": ["Measured at an unlisted temperature: a = 12.169 Å, b = 7.838 Å, c = 23.185 Å and β = 100.19° (Morris et al., Journal of the American Chemical Society, 2012; COD 4119038). The relaxed volume is 2.3% smaller. In the measured cell, the relaxed fractional coordinates put every atom within 0.09 Å of its measured place."], "notes_on_the_results": {"notes": ["Relaxed K₄Ge(P₂S₆)₂: space group C2/c, 42 atoms in the primitive cell, 25.32 Å³ per atom, 2.30 g/cm³", "Neighbours: K1 has 9 S at 3.14 to 3.83 Å [1 more S at 4.20 Å]. K2 has 10 S at 3.26 to 3.87 Å. Ge has 4 S (2 at 2.24 and 2 at 2.26 Å) [GeS₄ tetrahedron, angles 103 to 125°]. P1 and P2 have 3 S at 1.97 to 2.19 Å and 1 P at 2.26 Å. S1 has 1 P at 1.98 Å and 4 K (3 at 3.17 to 3.43 and 1 at 3.87 Å). S2 has 1 P at 2.17 Å, 1 Ge at 2.24 Å (P–S–Ge 94°) and 2 K at 3.22 and 3.78 Å. S3 has 1 P at 1.97 Å and 3 K (1 at 3.34, 1 at 3.37 and 1 at 3.79 Å). S4 has 1 P at 2.19 Å, 1 Ge at 2.26 Å (P–S–Ge 100°) and 3 K (1 at 3.30, 1 at 3.48 and 1 at 3.74 Å). S5 has 1 P at 2.00 Å and 4 K (2 at 3.34 to 3.35 and 2 at 3.79 to 3.83 Å). S6 has 1 P at 1.99 Å and 3 K (1 at 3.14, 1 at 3.26 and 1 at 3.47 Å). The shortest K–P distance is 3.72 Å.", "Formation energy: −0.700 eV per atom, from bcc K (space group Im-3m), Ge (space group Fd-3m), black P (space group Cmce; measured enthalpies usually start from red P or else from white P, which lies higher) and orthorhombic S₈ (space group Fddd).", "Magnetism: no moments survive from a start with parallel spins.", "Band gap (vdW-DF-cx): 1.98 eV, indirect, from a point near k = (0.38, 0, −0.61) to a point near k = (0, 0.18, 0). At their nearest, the two edges' k-points lie 0.28 Å⁻¹ apart. The least direct gap is 2.02 eV, at Γ. Here k is in the reciprocal axes of the conventional cell."]}, "run_times": {"this_calculation": ["The learned potential PET-MAD, first guess at the structure, which DFT may not use (42 atoms): 14 s on 4 vCPUs (AMD EPYC).", "VASP, vdW-DF-cx single point, 2 runs (42 atoms): 3.3 min (9 k-points, spin-polarised, light settings) and 5.7 min (24 k-points) on 32 vCPUs (AMD EPYC).", "The learned potential PET-OMat, finite-difference Hessian to precondition DFT's relaxation (42 atoms): 11 s on 4 vCPUs (AMD EPYC).", "VASP, vdW-DF-cx relaxation (42 atoms, 9 k-points, 4 steps): 11 min on 32 vCPUs (AMD EPYC).", "VASP, vdW-DF-cx single point with band energies (42 atoms, 12 k-points, bands at 79 k-points): 15 min on 32 vCPUs (AMD EPYC).", "Together these used 19 vCPU-hours."]}}